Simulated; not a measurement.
{"formula": "Ti8C5", "space_group": "R-3m", "property": "core-level shift in X-ray photoemission", "of": {"line": "Ti 2p", "reference": "titanium, in space group 194"}, "method": {"name": "r²SCAN without spin–orbit coupling, with a core electron lifted to the Fermi level on one atom in a supercell of 52 atoms, and the valence electrons relaxed (ΔSCF). Our own script subtracts the reference crystal's result", "program": "VASP 6.6.1", "known_error": "In our tests on 43 lines of metals it missed the measured shifts by 0.3 eV on average, and Pd's and Pt's in intermetallics were about 0.6 too high."}, "notes": ["The sites of Ti are numbered as the structure lists them, and a value without a site is the mean over its atoms.", "A positive shift is a higher binding energy than the reference's. The initial-state part is from the level's depth in the ground state, and the screening part is positive where the hole is screened less well than in the reference. Satellites, vibrations and surfaces are left out.", "The level's depth is from the crystal's own cell, and the screening part from two runs of the supercell with the same settings, with the hole and without. There the hole's atom is a species of its own, and the others may have softer PAW files.", "The reference was calculated at its measured structure."], "caution": "The crystal's structure or ground state is in some doubt; see the notes after the results.", "structure": {"cell": {"a": 6.121, "c": 14.852}, "sites": [["Ti", "6c", 0, 0, 0.2442], ["Ti", "18h", 0.162, 0.838, 0.0877], ["C", "3a", 0, 0, 0], ["C", "3b", 0, 0, 0.5], ["C", "9d", 0.5, 0, 0.5]], "relaxed_in": "r²SCAN", "starting_structure": "a calculated one from the Materials Project"}, "values": {"binding_energy_from_the_fermi_level_eV": 453.89, "binding_energy_shift_eV": 0.09, "initial_state_part_eV": -0.19, "screening_part_eV": 0.27, "binding_energy_from_the_fermi_level_by_site_eV": {"Ti1": 453.85, "Ti2": 453.9}, "binding_energy_shift_by_site_eV": {"Ti1": 0.05, "Ti2": 0.1}, "initial_state_part_by_site_eV": {"Ti1": -0.09, "Ti2": -0.22}, "screening_part_by_site_eV": {"Ti1": 0.14, "Ti2": 0.32}, "counted_from": "the Fermi level", "reference_counted_from": "the Fermi level"}, "ground_state": {"method": "r²SCAN", "program": "our DFT code", "energy_above_hull_meV_per_atom": 21, "magnetic_order": "none"}, "notes_on_the_results": {"notes": ["The remaining notes are on the crystal's structure and ground state.", "Learned potentials relaxed some other structures of this formula and put them higher, and DFT didn't calculate them, so one may still be lower."]}, "run_times": {"this_property": ["VASP, r²SCAN ground state with its core levels, 2 runs: 37 s (2 atoms, 6,776 k-points) and 2.7 min (13 atoms, 8×8×8 k-mesh) on 16 vCPUs.", "VASP, r²SCAN ΔSCF core-level binding energy from a ground state and a core-hole run, 3 runs: from 8.3 min (36 atoms, 4×4×4 k-mesh) to 13 min (52 atoms, 54 k-points) on 16 vCPUs, summing to 33 min.", "Together these used 9.7 vCPU-hours.", "Its runs, timed or not, include those on its reference."]}}